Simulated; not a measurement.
{"formula": "MgCoIn4", "space_group": "I4/mcm", "property": "altermagnetism and spin splitting", "method": {"name": "r²SCAN", "program": "dft", "known_error": "Its classing of a given order agreed with a second analysis for all 137 antiferromagnets in our tests, so it is as sure as the calculated order and structure."}, "notes": ["The remaining notes are on the crystal's structure and ground state.", "r²SCAN puts the magnetic metals Cr, Fe and Co too low in energy beside many of their compounds, so one that has been made can seem unstable, most of all where that element is among its competing phases.", "r²SCAN can give a metal moments that are too large, or that the real one lacks, and can choose the wrong order."], "values": {"is_altermagnet": false, "largest_spin_moment_within_a_sphere_μB": 1.23}, "structure": {"cell": {"a": 6.8, "c": 11.047}, "sites": [["Mg", "4c", 0, 0, 0], ["Co", "4a", 0, 0, 0.25], ["In", "16l", 0.1605, 0.6605, 0.1426]], "relaxed_in": "r²SCAN", "starting_structure": "a calculated one, made by putting other elements into a structure from the Materials Project or the Crystallography Open Database and relaxing it with the learned potential PET-OMat"}, "ground_state": {"method": "r²SCAN", "program": "dft", "energy_above_hull_meV_per_atom": 71, "magnetic_order": "antiferromagnetic"}, "notes_on_the_results": {"notes": ["In the calculated order, spins are parallel out to 4.81 Å, and opposed in all of the Co–Co pairs at 5.52 Å and in none at 6.80 Å. The real crystal's pattern can be another.", "It isn't an altermagnet, since a translation takes one spin's atoms to the other's, which makes the two spins' bands the same at every k-point. None of the orders that were searched is one."]}}